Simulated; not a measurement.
{"formula": "Tl3BiNp2O9", "space_group": "P-3m1", "property": "effective masses", "method": {"name": "r²SCAN without spin–orbit coupling or phonons, as the bare bands' conductivity masses, averaged over each edge's carriers at 300 K", "program": "The DFT code and BoltzTraP2 26.3.1", "known_error": "We have no test on magnets or on bands as narrow as its electrons', whose masses depend strongly on the functional, and whose real carriers often hop as small polarons."}, "notes": ["A carrier's mass is the harmonic mean over directions.", "The distance to the next band is the least at one k-point, among the states within 0.1 eV of the edge.", "The moments are held in their order, which a real crystal may have lost at 300 K. Another order, even of nearly the same energy, can halve or double a heavy mass.", "In reality an actinide's 5f bands are much changed by spin–orbit coupling and by correlation, which are left out, so the figures for any edge that is made of them are only a rough guide.", "The remaining notes are on the crystal's structure and ground state.", "A partly filled 5f shell has several states in r²SCAN, and a calculation can end in one that is up to 0.1 eV per atom above the lowest, with another gap and another ranking of the magnetic orders.", "The ground state's moments on neptunium are the spins alone, without the orbital moments that spin–orbit coupling brings. The real moments on neptunium, and their order, may be quite different, or they may vanish.", "r²SCAN puts the filled 5f levels of neptunium too high and the empty ones too low, so the real gap may be much wider than r²SCAN's, as it was by 1.5 to 2 eV in our tests of three dioxides.", "With spin–orbit coupling a gap in r²SCAN is usually too narrow, so it needn't be nearer the real one than the gap without.", "r²SCAN can choose the wrong magnetic order, or give one to a crystal that really has none."], "values": {"electron_mass_mₑ": 3.8, "electron_masses_by_direction_mₑ": {"in the ab plane": 3.6, "along c": 4.4}, "electron_density_of_states_mass_mₑ": 7.8, "effective_density_of_conduction_states_at_300_K_per_cm3": 5.5e+20, "conduction_bottom_at": "H", "distance_to_the_next_conduction_band_of_its_spin_eV": 0.0, "hole_mass_mₑ": 2.2, "hole_masses_by_direction_mₑ": {"in the ab plane": 3.7, "along c": 1.2}, "hole_density_of_states_mass_mₑ": 2.5, "effective_density_of_valence_states_at_300_K_per_cm3": 1e+20, "valence_top_at": "A", "distance_to_the_next_valence_band_of_its_spin_eV": 0.14}, "structure": {"cell": {"a": 6.125, "c": 7.522}, "sites": [["Tl", "1a", 0, 0, 0], ["Tl", "2d", "1/3", "2/3", 0.3395], ["Bi", "1b", 0, 0, 0.5], ["Np", "2d", "1/3", "2/3", 0.8384], ["O", "3e", 0.5, 0, 0], ["O", "6i", 0.1781, 0.8219, 0.6839]], "relaxed_in": "r²SCAN", "starting_structure": "a calculated one from the Alexandria database"}, "ground_state": {"method": "r²SCAN", "program": "dft", "energy_above_hull_meV_per_atom": 34, "magnetic_order": "antiferromagnetic"}, "run_times": {"this_property": ["r²SCAN single point with band energies, 5 runs (15 atoms, 144 k-points, spin-polarised): from 42 s (bands at 38 k-points) to 2.3 min (bands at 320 k-points) on 16 vCPUs (Intel Xeon), summing to 8.5 min.", "BoltzTraP2, band interpolation and Boltzmann transport (15 atoms, 18 bands, 347 irreducible k-points): 9 s on 4 vCPUs (AMD EPYC).", "Together these used 2.3 vCPU-hours."]}}